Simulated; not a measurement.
{"formula": "CaCuP", "space_group": "P6_3/mmc", "property": "point defect", "of": {"defect": "Co on Cu's site"}, "method": {"name": "r²SCAN supercell at one k-point, searched from several starting structures in PBEsol, corrected for its size, and set against HSE06's band edges", "program": "VASP 6.6.1, with our DFT code for the band edges and the permittivity, and pydefect 0.10.1 for the correction", "known_error": "Twenty-nine levels of Ti to Cu, nearly all in tetrahedral semiconductors, were 0.2 eV from measured ones on average, but both in gaps of over 3.5 eV were 0.8 too high; formation energies were 0.5 eV off for Schottky and Frenkel pairs, nearly all in halides, and a like calculation of neutral oxygen vacancies was 0.8 eV off; those tests had no host whose gap r²SCAN closes."}, "notes": ["Charges from +4 to −2 were calculated, in a supercell of 48 atoms whose images lie 10.5 Å apart. There, at one mean-value k-point, away from Γ, VASP relaxed 34 defect structures with PBEsol, and then, with r²SCAN, the best at each charge that the defect held. A relaxation stops, often at its first step in the second functional, once it is predicted to gain under 4 meV more in the first or 8 meV in the second, and that gain is counted. One that runs out of steps may have up to 50 meV left. The size correction (after Kumagai and Oba) uses a static permittivity of 16.1 to 19.3 by axis, from our DFT code's perturbation theory with r²SCAN. That functional gives this crystal next to no gap, so the permittivity is a rough one, from a coarse k-mesh that avoids the points of high symmetry, and with the response to a field in HSE06.", "Where Co has a partly filled d or f shell, its levels are less sure, since r²SCAN misplaces such a shell.", "Only the nearest neighbours are listed, so longer bonds may be left out."], "caution": "Some of these results are doubtful; see the notes after them.", "structure": {"cell": {"a": 4.01, "c": 7.895}, "sites": [["Ca", "2a", 0, 0, 0], ["Cu", "2c", "1/3", "2/3", 0.25], ["P", "2d", "1/3", "2/3", 0.75]], "relaxed_in": "r²SCAN", "starting_structure": "a calculated one from the Materials Project"}, "values": {"host_band_gap_eV": 0.41, "stable_charges": [0, -1], "further_charges_may_be_stable": true, "transition_levels": [{"charges": "0/-1", "above_valence_band_eV": null, "below_conduction_band_eV": null}], "formation_energy_with_fermi_level_at_valence_band_top_eV": {"0": null, "-1": 0.7, "-2": 1.42}, "formation_energy_with_fermi_level_in_mid_gap_eV": 0.49, "growth_for_these_energies": {"favours_the_defect": "most", "chemical_potentials_from_elements_at_0_K_eV": {"Co": 0.0, "Cu": -0.25}, "in_equilibrium_with": ["elemental Co", "solid Ca₃P₂ from OQMD", "solid CaCo₂P₂ from the Materials Project"]}, "unpaired_electrons": {"-1": 1}}, "ground_state": {"method": "r²SCAN", "program": "our DFT code", "energy_above_hull_meV_per_atom": 0, "magnetic_order": "none"}, "notes_on_the_results": {"notes": ["Aligned by the mean electrostatic potential, HSE06's valence-band top lies 0.32 eV below r²SCAN's, and its conduction-band bottom 0.12 eV above r²SCAN's, whose bands overlap by 0.03 eV with the supercell's settings. Since its bands meet or nearly do, r²SCAN's edges needn't be the same states as HSE06's, so whatever rests on them is rough. Unless it is said below, a deep level stays put while those edges move, so its depth changes by that edge's shift.", "The level (0/−1) isn't given: a further hole may well be held like the one before it, but this method can't show how deeply. It isn't known whether the defect can turn positive.", "At a charge of −1, with one unpaired electron and 85% of the atoms' spin on one Co, it has 3 P at 2.26 to 2.31 Å, where Cu had 3 P at 2.32 Å.", "These further numbers aren't settled. By r²SCAN's own states, at +2, +1, 0, −1 and −2, (0/−1) lies 0.00 eV inside the valence band.", "These numbers aren't settled, and are only for information. With the Fermi level at the valence-band top, the formation energy came out at 1.56 eV at a charge of +1 and 0.69 eV or less at 0. A bound isn't a run's energy, but that of the next charge with a weakly bound carrier added.", "With the Fermi level at the valence-band top, the formation energy is 3.20 eV at a charge of +2. By these runs that charge is never stable, and in a larger cell the defect may not keep it.", "The remaining notes are on the crystal's structure and ground state.", "The ground state's bands, in r²SCAN, touch or overlap only slightly, and that functional can close a real gap."]}, "run_times": {"this_property": ["Our DFT code, r²SCAN single point (6 atoms, 108 k-points): 5 s on 4 vCPUs (AMD EPYC).", "Our DFT code, HSE06 single point with band energies (6 atoms, 196 k-points, bands at 2 k-points): 32 s on 16 vCPUs (AMD EPYC).", "Our DFT code, r²SCAN single point with band energies (6 atoms, 196 k-points, bands at 4 k-points): 7 s on 4 vCPUs (AMD EPYC).", "Our DFT code, r²SCAN DFPT permittivity and Born charges with their ground state (6 atoms, 108 k-points): 2.4 min on 4 vCPUs (AMD EPYC).", "Our DFT code, HSE06 DFPT permittivity and Born charges with their ground state (6 atoms, 108 k-points): 12 min on 16 vCPUs (AMD EPYC).", "Our DFT code, r²SCAN DFPT Γ-point phonons with their ground state (6 atoms, 108 k-points): 7.9 min on 4 vCPUs (AMD EPYC).", "pydefect, finite-size charge corrections, 32 runs: 2 to 3 s each on 4 vCPUs, summing to 76 s.", "Its runs, timed or not, include those on the perfect crystal, and any on an element, but not those behind its hull of competing phases."]}}